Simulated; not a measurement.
{"formula": "GaAs", "space_group": "F-43m", "property": "the elastic constants, and the bulk, shear and Young's moduli", "method": {"name": "small strains, starting from the crystal as relaxed in vdW-DF2", "program": "VASP 6.6.1", "run_in": "vdW-DF2", "as_run": ["VASP strained the relaxed crystal, in vdW-DF2."], "in_general": "The cell is strained slightly along each independent direction, its atoms are relaxed, and the elastic constants are read from the stresses, in the ground state's own method and magnetic order. The moduli are Hill's means for a dense polycrystal at 0 K. They say how a perfect crystal gives at first, and nothing of when it yields or breaks. Our DFT code, VASP or ABINIT gives the forces and stresses, and our own scripts fit the constants to them. Outside our DFT code they also relax the atoms, and they correct VASP's stress for its cutoff."}, "notes": ["VASP strained the relaxed crystal, in vdW-DF2."], "structure": {"cell": {"a": 5.928}, "sites": [["Ga", "4a", 0, 0, 0], ["As", "4c", 0.25, 0.25, 0.25]], "relaxed_in": "vdW-DF2", "starting_structure": "a measured one from the Crystallography Open Database"}, "values": {"bulk_modulus_in_GPa": 45, "shear_modulus_in_GPa": 33, "Young's_modulus_in_GPa": 79}, "notes_on_the_results": {"notes": ["Elastic constants in GPa (atoms relaxed under strains of about 2%): C₁₁ = 76.8, C₁₂ = 29.1, C₄₄ = 40.9.", "A polycrystal, by Hill's mean: bulk modulus 45.0 GPa, shear modulus 32.9 GPa, Young's modulus 79.4 GPa, Poisson's ratio 0.21."]}, "run_times": {"this_calculation": ["The learned potential PET-OMat, finite-difference Hessian to precondition DFT's relaxation, 2 runs (2 atoms): 10 s each on 4 vCPUs (AMD EPYC).", "VASP, vdW-DF2 relaxation in a fixed cell for the elastic constants, 2 runs (2 atoms, 20×20×20 k-mesh, 2 steps): 3.5 to 3.7 min each on 16 vCPUs (AMD EPYC).", "Together these used 2.0 vCPU-hours."]}}